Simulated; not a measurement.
{"formula": "Ba2CaWO6", "space_group": "C2/m", "property": "spin–orbit splittings at the band edges", "method": {"name": "r²SCAN with spin–orbit coupling", "program": "dft", "known_error": "In our tests on 11 semiconductors with no atom heavier than tellurium, r²SCAN's split-off energies were typically 5% under the measured ones (in Carrier and Wei, arXiv:cond-mat/0403409), while its gaps are usually too narrow, and its spin splittings have had only one test against measurement (Sakano et al., arXiv:1205.3005)."}, "notes": ["The bands, and so the gap, were made self-consistent with spin–orbit coupling, with no atom moved.", "The crystal has an inversion, which with time reversal keeps every level twofold, so no band's spins are split.", "Coordinates of k are in the reciprocal axes of the conventional cell.", "The remaining notes are on the crystal's structure and ground state.", "In a wide-gap oxide of Ti, V, Nb, Ta, Mo or W, the gap in r²SCAN is typically 0 to 15% below the measured edge of absorption, by our tests."], "structure": {"cell": {"a": 10.282, "b": 5.933, "c": 5.962, "beta": 125.35}, "sites": [["Ba", "4i", 0.2498, 0, 0.7487], ["Ca", "2a", 0, 0, 0], ["W", "2d", 0, 0.5, 0.5], ["O", "4i", 0.272, 0, 0.2342], ["O", "8j", 0.0195, 0.2708, 0.2922]], "relaxed_in": "r²SCAN", "starting_structure": "a calculated one from the Materials Project"}, "values": {"r²SCAN_gap_without_the_coupling_eV": 3.34, "r²SCAN_gap_with_the_coupling_eV": 3.33, "valence_top_at": "zone-boundary point k = (0.5, 0.5, −0.5)", "conduction_bottom_at": "zone-boundary point k = (1, 0, 0)", "valence_spin_splitting_meV": 0, "valence_spin_splitting_coefficient_α_eV_Å": 0, "conduction_spin_splitting_meV": 0, "conduction_spin_splitting_coefficient_α_eV_Å": 0}, "measured": ["Measured on Ba2CaWO6 (I4/m): band gap 3.6 eV (powder, diffuse reflectance)."], "ground_state": {"method": "r²SCAN", "program": "dft", "energy_above_hull_meV_per_atom": 0, "magnetic_order": "none"}, "notes_on_the_results": {"notes": ["Without the coupling, neither edge is a threefold level that lies clear of the other bands, so no split-off energy is given."]}, "run_times": {"this_property": ["r²SCAN+SOC single point with band energies (10 atoms, 4×4×4 k-mesh, with a search for the band edges over many further k-points): 12 s on 16 vCPUs (AMD EPYC)."]}}